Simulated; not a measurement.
{"formula": "Na2YbWO4(PO4)", "space_group": "Ibca", "property": "band gap", "method": {"name": "HSE06, without phonons or spin–orbit coupling", "program": "dft", "known_error": "We have no test on such magnets, and in our tests on 44 magnetic insulators of 3d metals HSE06 missed the measured gap by 0.7 eV on average."}, "notes": ["Spin–orbit coupling, which is left out, splits a partly filled f shell, and may change this gap markedly.", "Coordinates of k are in the reciprocal axes of the conventional cell.", "The remaining notes are on the crystal's structure and ground state.", "r²SCAN binds trivalent Yb too weakly, by about 0.6 eV for each Yb atom beyond its usual error, and divalent YbCl₂ by 0.4, in our tests against measurement. It also puts Yb's filled 4f levels too high, which narrows the gap of a compound of divalent Yb or closes it.", "r²SCAN can choose the wrong magnetic order, or give one to a crystal that really has none."], "caution": "The crystal's structure or ground state is in some doubt; see the notes after the results.", "structure": {"cell": {"a": 6.808, "b": 12.021, "c": 17.95}, "sites": [["Na", "16f", 0.0063, 0.0562, 0.1541], ["Yb", "8d", 0.25, 0.3221, 0], ["W", "8e", 0, 0.25, 0.3232], ["P", "8d", 0.25, 0.0689, 0], ["O", "16f", 0.0445, 0.1298, 0.769], ["O", "16f", 0.0737, 0.1488, 0.0075], ["O", "16f", 0.2122, 0.2246, 0.3799], ["O", "16f", 0.2382, 0.0074, 0.5683]], "relaxed_in": "r²SCAN", "starting_structure": "a calculated one from the Materials Project"}, "values": {"band_gap_eV": 5.0, "gap_type": "direct", "valence_top_at": "Γ", "conduction_bottom_at": "Γ", "least_direct_gap_eV": 5.0, "band_gap_with_spin_orbit_eV": null}, "ground_state": {"method": "r²SCAN", "program": "dft", "energy_above_hull_meV_per_atom": 17, "band_gap_eV": 1.03, "band_gap_with_spin_orbit_eV": 0.8, "magnetic_order": "ferromagnetic", "kind_of_order_is_decided_in_this_method": false}, "notes_on_the_results": {"notes": ["Both edges belong to the minority spin.", "The conduction bands are as low at the zone-boundary point k = (0, 0, 1), to within 0.01 eV.", "HSE06 with spin–orbit coupling isn't set up here for magnets. The change that the coupling makes in r²SCAN would leave a gap of 4.77 eV, but what it does to this partly filled shell there needn't hold in HSE06.", "The remaining notes are on the crystal's structure and ground state.", "The magnetic order is undecided, since the lowest states are too close to rank with confidence.", "The gap depends on the order: in r²SCAN and on the same k-points, another state, with opposed spins and no net moment, has a gap that is 0.06 eV wider.", "The ground state's band edges weren't searched for again with spin–orbit coupling, so its gap with that may be too wide."]}, "run_times": {"this_property": ["HSE06 single point with band energies (52 atoms, 12 k-points, bands at 4 k-points, spin-polarised): 22 min on 32 vCPUs (Intel Xeon)."]}}